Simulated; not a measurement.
{"formula": "CuSbS3", "space_group": "R-3", "property": "point defect", "of": {"defect": "Cu vacancy"}, "method": {"name": "HSE06 supercell at one k-point, with the atoms held where r²SCAN+rVV10 left them after a search in PBEsol, and corrected for its size", "program": "VASP 6.6.1, with our DFT code for the band gap and the permittivities, and pydefect 0.10.1 for the correction"}, "notes": ["Charges from +1 to −1 were calculated, in a supercell of 60 atoms whose images lie 11.3 Å apart. There, at one mean-value k-point, away from Γ, VASP relaxed nine defect structures with PBEsol, and then, with r²SCAN+rVV10, the best at each charge that the defect held. A relaxation stops, often at its first step in the second functional, once it is predicted to gain under 4 meV more in the first or 8 meV in the second, and that gain is counted. One that runs out of steps may have up to 50 meV left. The size correction (after Kumagai and Oba) uses a static permittivity of 7.3 to 18.4 by axis, from our DFT code's perturbation theory with r²SCAN. That functional gives this crystal a direct gap of only 0.34 eV, so the permittivity is a rough one, from a coarse k-mesh that avoids the points of high symmetry.", "Only the nearest neighbours are listed, so longer bonds may be left out.", "The remaining notes are on the crystal's structure and ground state.", "r²SCAN+rVV10 puts Cu's and Ag's filled d levels too high, so such a compound's gap is typically 0.6 to 1.1 eV too narrow, and can close."], "caution": "Some of these results are doubtful; see the notes after them.", "structure": {"cell": {"a": 6.282, "c": 18.16}, "sites": [["Cu", "6c", 0, 0, 0.0752], ["Sb", "6c", 0, 0, 0.3345], ["S", "18f", 0.0033, 0.3522, 0.9168]], "relaxed_in": "r²SCAN+rVV10", "starting_structure": "a calculated one from the Alexandria database"}, "values": {"host_band_gap_eV": 0.87, "stable_charges": [0, -1], "transition_levels": [{"charges": "0/-1", "above_valence_band_eV": 0.76, "below_conduction_band_eV": 0.11}]}, "ground_state": {"method": "r²SCAN+rVV10", "program": "our DFT code", "energy_above_hull_meV_per_atom": 38, "magnetic_order": "none"}, "notes_on_the_results": {"notes": ["VASP then ran HSE06 on three of the defect's structures and on the perfect cell, with the atoms held. Those are the states that were stable in r²SCAN or might become so, and the hybrid hasn't tested any other charge. The valence-band top is the perfect cell's highest level, moved by r²SCAN's step from its k-point to the true top, and the gap of 0.9 eV is HSE06's by our DFT code. These values leave out spin–orbit coupling, which narrows the ground state's gap by 0.02 eV.", "As the Fermi level rises through the gap, the defect's charge goes from 0 to −1. (0/−1) lies 0.76 eV above the valence-band top and 0.11 eV below the conduction-band bottom. No positive state was found to be stable in the gap (though the crossing (+1/0) lies only 0.16 eV inside the valence band).", "Counting from the valence-band top, the study from r²SCAN+rVV10's energies, in the same gap, has (+1/0) at 0.33 eV; (0/−1) at 0.85 eV.", "At a charge of −1, its 3 nearest S (at first 2.21 Å away) move by under 0.05 Å on average. At a charge of 0, with one unpaired electron and 52% of the atoms' spin on one Cu, one Cu atom nearby moves 1.3 Å, to lie between two empty sites, and then has 6 S at 2.38 to 2.86 Å.", "The level (0/−1) lies so near the conduction-band bottom that the charge −1 may not be stable."], "on_the_method": {"known_error": "This sort of defect wasn't checked systematically, but donors' levels deeper than 0.1 eV were 0.3 eV from measured ones on average, and anion vacancies' 0.5 eV."}}, "run_times": {"this_property": ["Our DFT code, r²SCAN single point, 2 runs (10 atoms): 8 s (4×4×4 k-mesh) and 12 s (200 k-points) on 4 vCPUs (AMD EPYC).", "Our DFT code, r²SCAN single point with band energies (10 atoms, 100 k-points, bands at 112 k-points): 9 s on 16 vCPUs (AMD EPYC).", "Our DFT code, r²SCAN single point with band energies (10 atoms, 100 k-points, bands at 13 k-points): 15 s on 4 vCPUs (AMD EPYC).", "Our DFT code, HSE06 single point with band energies (10 atoms, 81 k-points, bands at 2 k-points): 77 s on 16 vCPUs (AMD EPYC).", "Our DFT code, HSE06 single point (10 atoms, 81 k-points): 57 s on 16 vCPUs (AMD EPYC).", "Our DFT code, r²SCAN single point with band energies (10 atoms, 98 k-points, bands at 4 k-points): 6 s on 4 vCPUs (AMD EPYC).", "Our DFT code, r²SCAN DFPT permittivity and Born charges with their ground state (10 atoms, 50 k-points): 2.4 min on 16 vCPUs (AMD EPYC).", "Our DFT code, r²SCAN DFPT Γ-point phonons with their ground state (10 atoms, 50 k-points): 8.3 min on 16 vCPUs (AMD EPYC).", "pydefect, finite-size charge corrections, 10 runs: 2 s each on 4 vCPUs (AMD EPYC), summing to 20 s.", "Its runs, timed or not, include those on the perfect crystal, and the semilocal search for the defect's structures."]}}